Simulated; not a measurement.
{"material": "amorphous SiO₂/largely crystalline HfO₂ with an oxide layer of 75% Zr and 25% Nb", "family": "dipole layers between amorphous silica and largely crystalline hafnia", "design": {"dopant": "Nb", "codopant": "Zr", "share": 75}, "added_cations_1e14_per_cm2": {"Nb": 1.81, "Zr": 5.44}, "method": "Learned potentials made this structure. NEP89 quenched the two films, and PET-MAD relaxed them, and then, with every mass set to 25 u, melted the middle of the stack at 5000 K, held it at 3200 K for 4.5 ps, cooled it to 1400 K in 9 ps and then to 100 K, and relaxed it. r²SCAN at 500 eV (PAW, Γ point, dipole correction) then relaxed it for up to 12 steps, towards 0.12 eV/Å. Atoms tagged 0 stayed where the potentials put them, and those tagged 2 moved as one body. The undoped stacks' and crystalline oxides' values were calculated beforehand in the DFT code, with the same PAW files. A threshold shift is the vacuum step of a blank, which is the same stack with a layer of HfO₂, less this stack's.", "check_against_measurements": "This method missed its check: for six elements, differences between mean shifts were 0.32 V off, where 0.25 was allowed and predicting no change gives 0.44. That supports a large change's direction, and not its size. The other quantities are unchecked. No measured shift was compared for Nb. No measured shift was compared for Zr.", "limits": "There is no silicon channel, gate metal or fixed charge, and the layer was put at the interface by hand. The potentials have no explicit long-range electrostatics. PET-MAD's energies favour large dipoles more than r²SCAN's do, so it probably exaggerates differences between layers. The slab's free faces can set its gap. The melt's height is fixed by an assumed volume for each oxide, which the added thickness mostly repeats.", "note": "This is one small glass. Its step scatters from glass to glass by 0.6 to 1.2 V, depending on the layer, so only the mean of many is a prediction. A state's shares are as the DFT code divides it among the atoms, and another division would give other shares.", "zero_of_the_shifts": "The blank only adds HfO₂ to HfO₂, which should shift nothing, yet its vacuum step lies 0.26 ± 0.05 V from that of the stack with no layer, for an unknown cause. So the zero of these shifts is unsure by about that much, and those from the blank were mostly more negative than the measured ones. This layer's mean shift is negative from the blank and positive from the stack with no layer, so the calculation doesn't show which way it moves a threshold.", "threshold_shift_of_all_cells_V": {"mean": -0.087, "standard_error": 0.065, "cells": 128, "mean_from_the_stack_with_no_layer": 0.178}, "r2SCAN": {"vacuum_step_hafnia_less_silica_eV": -1.062, "slab_gap_eV": 3.731, "highest_filled_state_shares": {"O": 0.95, "Si": 0.0, "Hf": 0.05, "Zr": 0.0, "Nb": 0.0}, "lowest_empty_state_shares": {"O": 0.31, "Si": 0.02, "Hf": 0.02, "Zr": 0.06, "Nb": 0.6}, "threshold_shift_V": -1.324, "largest_force_left_eV_per_angstrom": 0.081, "dopants": {"Nb": {"effective_coordination_number": 4.19, "oxygen_bond_angstrom": 1.88, "share_of_its_oxygens_on_Si": 0.22, "share_of_its_oxygens_on_Hf": 0.33}, "Zr": {"effective_coordination_number": 5.14, "oxygen_bond_angstrom": 2.057, "share_of_its_oxygens_on_Si": 0.23, "share_of_its_oxygens_on_Hf": 0.54}}, "Si_O_Si_bridges": 43, "oxygens_on_one_Si": 10, "O_O_bonds": 0}, "structure_from_the_learned_potentials": {"cell_angstrom": [10.5, 10.5, 29.0], "elements": "O Si Si Si O O O Si O O O Si Si O Si O Si Si Si O Si O O Si O O O Si Si O O O O O Si O O Si O O Si O O O O Si O O Si O O O O Si O Si O O O Si Si O O Si O O O O O O O O Hf O O Hf O O O O Hf O O Hf Hf O Hf O O O Hf O Hf O O O O O Hf O Hf O O O Hf O O Hf O O Hf Hf O O Hf O O O O Hf Hf O O O O Hf O Hf O O Hf O O O Hf O O O Hf O Hf O O Hf O O O Zr O Nb O Zr Zr Zr O O O Nb O O O O O O Zr O Zr O O", "tags": "1110001111100100011011100101100111000101100000110010101100000111001000012121221112122112221111122121211122121111212222112211112222121122222211211111111111111111111111111", "positions_angstrom": [[3.855, 3.621, 12.096], [4.531, 4.825, 11.259], [6.603, 7.124, 9.105], [1.159, 3.825, 5.948], [6.919, 7.622, 5.964], [6.469, 1.469, 6.185], [10.268, 4.019, 9.836], [10.453, 2.646, 10.703], [9.893, 8.687, 12.158], [10.013, 1.291, 9.885], [8.015, 9.965, 10.939], [8.874, 3.632, 6.274], [10.361, 4.846, 8.449], [5.221, 8.143, 13.001], [3.841, 4.795, 5.752], [1.033, 4.197, 7.535], [7.846, 0.888, 6.863], [7.256, 0.593, 10.024], [4.195, 10.328, 10.062], [4.77, 3.497, 5.353], [7.516, 5.99, 11.468], [1.194, 10.103, 10.778], [9.94, 10.385, 18.171], [8.081, 8.376, 6.848], [1.217, 0.791, 8.185], [8.569, 5.012, 12.189], [1.856, 8.238, 7.366], [4.849, 8.224, 14.6], [0.437, 0.023, 9.388], [8.982, 2.022, 6.567], [10.392, 9.069, 8.818], [6.149, 4.96, 11.715], [3.925, 6.321, 11.511], [7.655, 7.484, 12.033], [2.26, 1.358, 7.082], [3.602, 4.779, 7.351], [3.718, 9.927, 8.576], [0.696, 9.632, 12.272], [2.317, 4.683, 5.16], [7.179, 1.99, 10.888], [3.012, 2.28, 11.691], [7.567, 8.204, 8.407], [1.594, 2.268, 5.934], [10.159, 4.002, 5.322], [4.715, 6.122, 5.43], [6.066, 3.047, 6.236], [5.721, 7.696, 10.327], [5.764, 0.016, 9.915], [0.318, 7.854, 7.841], [0.245, 6.421, 8.615], [3.893, 6.972, 14.927], [8.157, 9.908, 6.307], [8.67, 3.396, 14.474], [4.162, 3.597, 8.294], [1.528, 2.643, 11.148], [8.3, 8.981, 12.21], [7.372, 3.883, 5.712], [3.384, 2.216, 7.895], [7.768, 0.681, 8.448], [3.17, 9.232, 7.199], [5.41, 7.195, 6.44], [4.264, 4.251, 9.762], [7.563, 6.022, 9.836], [4.626, 7.818, 11.521], [5.585, 6.609, 7.955], [2.811, 0.039, 6.306], [3.669, 1.256, 10.64], [9.612, 7.793, 6.72], [8.996, 4.578, 7.596], [4.389, 8.449, 6.508], [5.712, 3.369, 7.808], [7.863, 9.676, 13.615], [4.157, 10.293, 23.412], [4.665, 6.753, 18.154], [5.629, 10.294, 22.027], [3.184, 10.228, 19.77], [2.864, 8.551, 23.784], [8.15, 6.792, 21.832], [1.608, 1.248, 15.799], [4.286, 5.061, 19.96], [3.185, 3.331, 19.685], [8.153, 3.293, 21.834], [7.011, 8.554, 20.193], [4.157, 3.294, 23.414], [6.741, 5.046, 22.318], [1.74, 8.605, 19.989], [0.559, 8.582, 18.246], [5.624, 6.795, 22.024], [0.058, 1.543, 23.835], [0.058, 8.545, 23.837], [5.702, 1.507, 18.282], [1.495, 8.76, 16.401], [8.38, 3.214, 19.647], [7.006, 1.493, 20.112], [1.806, 3.314, 18.204], [2.904, 10.295, 21.826], [5.305, 8.542, 23.84], [4.31, 8.474, 20.055], [9.409, 3.293, 23.415], [7.193, 6.896, 18.178], [1.491, 5.048, 22.313], [1.767, 1.566, 20.218], [7.113, 3.001, 18.01], [6.869, 4.902, 16.427], [1.494, 1.546, 22.311], [0.373, 6.797, 22.022], [7.006, 10.158, 18.078], [6.744, 1.544, 22.32], [4.421, 9.918, 18.042], [9.531, 5.026, 19.804], [7.629, 9.804, 15.584], [5.783, 5.023, 18.405], [5.629, 3.295, 22.027], [6.993, 4.952, 20.05], [1.493, 8.546, 22.31], [0.378, 10.296, 22.021], [0.056, 5.045, 23.837], [5.302, 5.045, 23.84], [0.212, 0.448, 13.156], [0.485, 4.988, 18.34], [9.407, 6.794, 23.414], [8.155, 10.288, 21.834], [4.285, 1.462, 19.752], [6.261, 2.948, 14.031], [1.74, 5.023, 20.156], [8.422, 10.31, 19.66], [2.902, 3.296, 21.83], [9.412, 10.292, 23.413], [8.116, 5.046, 23.788], [8.118, 1.546, 23.789], [0.515, 1.603, 18.604], [2.862, 5.05, 23.784], [8.479, 6.376, 14.522], [7.611, 1.298, 15.95], [6.743, 8.544, 22.317], [2.898, 6.804, 21.828], [0.377, 3.296, 22.022], [2.866, 1.547, 23.783], [4.154, 6.796, 23.412], [5.306, 1.544, 23.84], [5.745, 8.447, 18.602], [1.994, 0.092, 18.162], [8.116, 8.544, 23.79], [3.135, 6.719, 19.668], [9.826, 6.882, 18.11], [3.801, 9.466, 14.894], [10.047, 5.216, 16.283], [9.988, 5.15, 14.207], [3.776, 9.112, 11.064], [7.228, 3.12, 15.596], [0.832, 3.484, 14.123], [2.06, 7.805, 14.756], [8.451, 6.546, 16.448], [8.521, 6.852, 19.773], [9.555, 2.656, 12.029], [9.805, 3.18, 18.138], [6.098, 8.491, 15.618], [1.24, 1.748, 14.078], [4.647, 3.385, 18.193], [9.549, 1.536, 20.043], [1.832, 8.9, 13.108], [2.856, 1.548, 13.144], [1.794, 6.656, 18.172], [4.753, 1.386, 16.473], [3.261, 0.133, 16.441], [0.982, 6.354, 14.057], [7.663, 3.149, 12.448], [9.548, 8.594, 19.896], [8.893, 8.556, 16.287]]}, "structure_after_r2SCAN": {"cell_angstrom": [10.5, 10.5, 29.0], "elements": "O Si Si Si O O O Si O O O Si Si O Si O Si Si Si O Si O O Si O O O Si Si O O O O O Si O O Si O O Si O O O O Si O O Si O O O O Si O Si O O O Si Si O O Si O O O O O O O O Hf O O Hf O O O O Hf O O Hf Hf O Hf O O O Hf O Hf O O O O O Hf O Hf O O O Hf O O Hf O O Hf Hf O O Hf O O O O Hf Hf O O O O Hf O Hf O O Hf O O O Hf O O O Hf O Hf O O Hf O O O Zr O Nb O Zr Zr Zr O O O Nb O O O O O O Zr O Zr O O", "tags": "1110001111100100011011100101100111000101100000110010101100000111001000012121221112122112221111122121211122121111212222112211112222121122222211211111111111111111111111111", "positions_angstrom": [[3.827, 3.548, 12.128], [4.48, 4.748, 11.268], [6.623, 7.084, 9.075], [1.159, 3.825, 5.948], [6.919, 7.622, 5.964], [6.469, 1.469, 6.185], [10.296, 3.986, 9.821], [10.493, 2.619, 10.693], [9.946, 8.464, 11.94], [10.032, 1.248, 9.92], [8.049, 9.827, 10.896], [8.874, 3.632, 6.274], [10.361, 4.846, 8.449], [5.302, 7.934, 12.912], [3.841, 4.795, 5.752], [1.033, 4.197, 7.535], [7.846, 0.888, 6.863], [7.288, 0.447, 9.996], [4.221, 10.263, 10.068], [4.77, 3.497, 5.353], [7.483, 5.83, 11.34], [1.282, 10.024, 10.699], [9.687, 9.974, 17.709], [8.081, 8.376, 6.848], [1.217, 0.791, 8.185], [8.546, 4.806, 11.956], [1.856, 8.238, 7.366], [4.858, 7.811, 14.476], [0.46, 0.006, 9.379], [8.982, 2.022, 6.567], [10.392, 9.069, 8.818], [6.102, 4.868, 11.673], [3.872, 6.248, 11.449], [7.69, 7.312, 11.867], [2.26, 1.358, 7.082], [3.602, 4.779, 7.351], [3.718, 9.927, 8.576], [0.704, 9.453, 12.132], [2.317, 4.683, 5.16], [7.265, 1.85, 10.822], [3.026, 2.188, 11.702], [7.567, 8.204, 8.407], [1.594, 2.268, 5.934], [10.159, 4.002, 5.322], [4.715, 6.122, 5.43], [6.066, 3.047, 6.236], [5.724, 7.615, 10.286], [5.793, -0.108, 9.898], [0.318, 7.854, 7.841], [0.245, 6.421, 8.615], [3.888, 6.538, 14.628], [8.157, 9.908, 6.307], [8.538, 3.147, 14.306], [4.162, 3.597, 8.294], [1.578, 2.579, 11.086], [8.362, 8.773, 12.11], [7.372, 3.883, 5.712], [3.384, 2.216, 7.895], [7.768, 0.681, 8.448], [3.17, 9.232, 7.199], [5.41, 7.195, 6.44], [4.217, 4.182, 9.777], [7.514, 5.885, 9.713], [4.63, 7.716, 11.46], [5.585, 6.609, 7.955], [2.811, 0.039, 6.306], [3.751, 1.201, 10.665], [9.612, 7.793, 6.72], [8.996, 4.578, 7.596], [4.389, 8.449, 6.508], [5.712, 3.369, 7.808], [7.929, 9.324, 13.561], [3.824, 9.834, 22.968], [4.385, 6.34, 17.694], [5.296, 9.835, 21.584], [2.876, 9.78, 19.343], [2.531, 8.091, 23.341], [7.816, 6.333, 21.389], [1.338, 0.944, 15.53], [3.976, 4.662, 19.511], [2.903, 2.902, 19.282], [7.819, 2.834, 21.39], [6.695, 8.125, 19.747], [3.824, 2.834, 22.971], [6.408, 4.587, 21.875], [1.428, 8.158, 19.498], [0.188, 8.092, 17.704], [5.291, 6.335, 21.581], [-0.275, 1.084, 23.392], [-0.276, 8.085, 23.394], [5.395, 1.069, 17.975], [1.336, 8.358, 16.017], [8.121, 2.769, 19.214], [6.7, 1.024, 19.684], [1.572, 2.872, 17.777], [2.57, 9.835, 21.383], [4.972, 8.083, 23.397], [4.007, 8.036, 19.56], [9.076, 2.834, 22.972], [6.931, 6.464, 17.791], [1.157, 4.589, 21.87], [1.44, 1.116, 19.784], [6.887, 2.461, 17.552], [6.714, 4.472, 16.124], [1.161, 1.086, 21.868], [0.04, 6.338, 21.579], [6.849, 9.71, 17.607], [6.411, 1.084, 21.877], [4.25, 9.63, 17.677], [9.234, 4.526, 19.424], [7.673, 9.39, 15.547], [5.481, 4.634, 17.996], [5.296, 2.835, 21.584], [6.691, 4.492, 19.608], [1.16, 8.087, 21.867], [0.045, 9.836, 21.578], [-0.278, 4.586, 23.394], [4.969, 4.586, 23.397], [0.098, 0.248, 12.934], [0.221, 4.525, 17.94], [9.074, 6.335, 22.971], [7.822, 9.828, 21.391], [3.962, 1.046, 19.416], [6.177, 2.541, 13.786], [1.437, 4.595, 19.718], [8.176, 9.871, 19.249], [2.568, 2.837, 21.387], [9.078, 9.832, 22.97], [7.782, 4.587, 23.345], [7.785, 1.087, 23.346], [0.267, 1.171, 18.13], [2.528, 4.591, 23.34], [8.343, 6.079, 14.187], [7.758, 0.889, 15.594], [6.409, 8.085, 21.874], [2.564, 6.344, 21.385], [0.043, 2.837, 21.579], [2.532, 1.088, 23.34], [3.821, 6.336, 22.969], [4.972, 1.084, 23.397], [5.484, 8.018, 18.127], [1.801, -0.259, 17.711], [7.782, 8.084, 23.347], [2.813, 6.316, 19.2], [9.574, 6.344, 17.815], [3.784, 9.015, 14.767], [9.89, 4.874, 15.9], [9.91, 4.864, 13.819], [3.806, 9.038, 11.054], [7.105, 2.638, 15.405], [0.871, 3.385, 14.12], [2.035, 7.407, 14.451], [8.234, 6.065, 16.09], [8.229, 6.386, 19.378], [9.693, 2.654, 12.094], [9.537, 2.756, 17.669], [6.091, 8.021, 15.532], [1.039, 1.624, 13.872], [4.428, 2.93, 17.845], [9.263, 1.103, 19.58], [1.843, 8.723, 12.968], [2.753, 1.4, 13.106], [1.537, 6.183, 17.665], [4.64, 1.034, 16.05], [3.083, -0.143, 16.051], [0.854, 6.12, 13.604], [7.611, 2.982, 12.373], [9.24, 8.158, 19.437], [8.956, 8.062, 16.133]]}, "run_times": ["melt and quench of 2 cells with the learned potential PET-MAD, 64 runs (169 atoms): 2,537 to 5,374 s each on 4 vCPUs (AMD EPYC, Intel Xeon).", "r²SCAN relaxation, 128 runs (169 atoms): 93 to 1,081 s each on 16 vCPUs (AMD EPYC, Intel Xeon).", "HSE06 single point, 4 runs (169 atoms): 486 to 819 s each on 16 vCPUs (AMD EPYC, Intel Xeon)."]}